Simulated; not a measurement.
{"series": "Guests put into the same voids of amorphous Mo₂C, in which only the guest changes", "guest": "P", "host": "amorphous Mo₂C", "what": "One extra P atom, put in turn into each cell's roomiest void and the roomiest that lies 4.5 Å or more from that, and the lowest way that was found out of the place in which it comes to rest. That can be the site of a host atom, which it has pushed away. These are single hops, often uphill or with neighbours moving too, and not a path across the film.", "method": "Plane-wave PAW DFT in our DFT code, in neutral cells at the host's own lattice, with a Gaussian smearing of 0.1 eV and no vibrational terms. r²SCAN relaxed the atoms to about 0.025 eV/Å, and ran climbing-image elastic bands to 0.06, at the one k-point (¼, ¼, ¼) and without the program's default test that a top has only one unstable direction. Its energies are single points with a search for lower electronic states, on a shifted 2×2×2 mesh, with a smooth cutoff centred on 510 eV, and are extrapolated to no smearing. PBEsol and RPBE have the same structures, scaled to the host's volume in that functional, with no relaxation or search of their own, so a very low barrier can come out negative. They start from r²SCAN's state, or for a foreign guest from V to Ni afresh, with a moment on it.", "search": "The learned potential PET-MAD-S 1.6 let the guest fall, up to six times, to any lower state that it found within 2 Å or behind a barrier under 0.3 eV. It then pulled it in up to 16 directions until it rested in a well 2 Å or more away, and relaxed up to six of those paths. r²SCAN ran up to four of the lowest. From r²SCAN's start, another learned potential then made bands to up to 32 points around the guest, and r²SCAN ran up to three of the lowest. Where r²SCAN met a lower start, both searches proposed again from there, for up to six rounds in all. r²SCAN's lowest band from the last start that moves the guest 1.8 Å or more is given, with any that ends in a well preferred.", "definitions": "The solution energy is the cell's with the guest, less the host's and that of an atom of the guest's element. Where the host relaxed to a lower state once the guest was taken out, that state is the reference (host_settled_by_eV). The barrier is the path's top over its start, and the top over the element is the sum of those two. Any settling of the glass along the path counts in its top and end. An element's reference is its crystal, relaxed in each functional: black P, which swells by over 30% in RPBE. A rate is (kT/h) exp(−barrier/kT), with that prefactor assumed, for a guest that is already at the start. It ignores the hop back, and so is no rate of diffusion. Neighbours lie within 0.45 Å of the sum of the two covalent radii. Charges and volumes are Bader's, and are null where the program warned of unstable basins at or beside the guest, and for Be, whose charges proved erratic. Moments are Hirshfeld's, and in a host that is otherwise no magnet a small one on the cell alone may be an artefact. atoms_near lists those within 3.6 Å of the guest, by their x, y and z from it in Å. band is at the one k-point, and gives each image's distance of the guest from its start in Å, and its energy in eV. Of the other bands, an unfinished one was usually stopped as too high, so its top is no saddle, and one to no well ends under 0.05 eV below its top. band's_warnings are the program's own codes. estimated_change_at_a_relaxed_volume_eV comes from the pressures and the bulk modulus, and isn't included in any value.", "lab_check": "This missed its check. It rests on three loose measurements of Cu's activation energy, with a mark of 25% on average. The last probably includes the energy of solution, and our mean top over the element is 58% under it. We found no value that we could use for amorphous Ta–N, Ta–Si–N, Ti–Si–N, W–N or a carbide. In 32 scored cases in metallic glasses the same barrier was on average 53% off, and too low in all. So these single hops' barriers and rates shouldn't be taken for those of long-range diffusion. No solution energy was checked.", "known_errors": "Sites differ, so in nitrides and carbides a case's mean solution energy has a standard error of about 0.24 eV (34% of its typical size), and its mean barrier one of 0.23 eV (18%). In other hosts those are 0.16 eV (26%) and 0.18 eV (16%). A missed path leaves a barrier too high, and a missed site leaves a solution energy too high and usually its barrier too low. A settling of the glass that no run exposed counts as binding, and leaves a solution energy too low. The later rounds of the search lowered the first round's top by over 0.1 eV in 161 of 791 voids. In 5% of hops the motion across the top is chiefly the host's, so the barrier of the guest's own step may differ. In 15 cases, a search twice as hard from another seed moved 90 solution energies by a mean of 0.24 eV (31% of their mean size): 22 down and 14 up by over 0.1 eV, and at worst by 2.0. It moved 88 barriers by a mean of 0.29 eV (22% of their mean size): 22 down and 24 up by over 0.1 eV, and at worst by 2.5. It moved those 15 cases' mean barriers by a mean of 0.16 eV (12% of their mean size). Going from the one k-point to the mesh moved 1309 barriers of voids and vacancies by a mean of 0.05 eV (5% of their mean size), and a 3×3×3 mesh then moved 16 voids' barriers by a mean of 0.02 eV (1% of their mean size). VASP's r²SCAN, on the same structures, differed from 23 barriers by a mean of 0.005 eV (0.5% of their mean size). The test of a top's order left 13 voids' barriers unchanged, 12 of them in metallic glasses. Three more, in trial cells of nitrides, gave no comparison, as the repeat found a lower start. No larger cell was tried.", "the_host": {"cells": "3 periodic cells with no surface, chosen from four or five for a low energy and no strong Bragg peak, though so small a cell can be partly ordered or demixed. Learned potentials quenched them from the melt (NEP89, under 1 GPa, at about 40 and 200 K/ps). The learned PET-MAD-S 1.6 annealed each briefly and kept whichever of 470 or more local disturbances, swaps of unlike atoms among them, lowered it, and r²SCAN relaxed it to about zero stress. Such a glass can still settle further, and a deposited film can be more porous, less pure or crystalline.", "atoms_in_a_cell": {"C": 36, "Mo": 72}, "in_r²SCAN_without_spin": {"density_g_cm3": 9.02, "one_cell's_rough_bulk_modulus_GPa": 280, "states_at_the_Fermi_level_per_eV_and_atom": 0.53, "mean_Bader_charges_e": {"C": -1.48, "Mo": 0.74}}}, "over_the_voids": {"solution_energy_eV": {"count": 6, "mean": {"r²SCAN": -0.27, "PBEsol": -0.53, "RPBE": -0.17}, "r²SCAN's_range": [-1.22, 0.2], "r²SCAN's_standard_error": 0.21, "methods'_agreement_beyond_0.05_eV": {"on_each_member's_sign": {"agree": 5, "disagree": 1}, "on_each_pair's_order": {"agree": 13, "disagree": 0, "too_close_to_tell": 2}}}, "barrier_eV": {"count": 6, "mean": {"r²SCAN": 1.38, "PBEsol": 1.41, "RPBE": 1.3}, "r²SCAN's_range": [0.9, 2.44], "r²SCAN's_standard_error": 0.25, "methods'_agreement_beyond_0.05_eV": {"on_each_member's_sign": {"agree": 6, "disagree": 0}, "on_each_pair's_order": {"agree": 13, "disagree": 0, "too_close_to_tell": 2}}}, "top_over_the_element_eV": {"count": 6, "mean": {"r²SCAN": 1.11, "PBEsol": 0.88, "RPBE": 1.13}, "r²SCAN's_range": [0.77, 1.42], "r²SCAN's_standard_error": 0.11, "methods'_agreement_beyond_0.05_eV": {"on_each_member's_sign": {"agree": 6, "disagree": 0}, "on_each_pair's_order": {"agree": 12, "disagree": 1, "too_close_to_tell": 2}}}}, "voids": [{"cell": 1, "solution_energy_eV": {"r²SCAN": -1.22, "PBEsol": -1.48, "RPBE": -1.0}, "barrier_eV": {"r²SCAN": 2.44, "PBEsol": 2.31, "RPBE": 2.24}, "top_over_the_element_eV": {"r²SCAN": 1.22, "PBEsol": 0.83, "RPBE": 1.24}, "end_over_start_eV": {"r²SCAN": 2.21, "PBEsol": 2.1, "RPBE": 2.02}, "log10_of_the_hop's_rate_per_s": {"100 °C": {"r²SCAN": -20.0, "PBEsol": -18.4, "RPBE": -17.4, "spread": 2.6}, "400 °C": {"r²SCAN": -5.1, "PBEsol": -4.2, "RPBE": -3.6, "spread": 1.5}}, "in_r²SCAN": {"start's_distance_from_the_void_Å": 0.6, "at_the_start": {"neighbours": {"Mo": {"count": 7, "shortest_Å": 2.37, "mean_Å": 2.5}}, "charge_e": -1.06, "volume_Å³": 15.4, "moment_μB": 0.0, "atoms_near": "Mo 1.14 2.04 0.40; Mo -1.53 1.11 -1.50; Mo -2.18 -0.56 0.96; Mo 0.72 -0.17 2.39; C -1.31 -2.01 -0.75; Mo 0.37 -2.49 0.34; Mo 2.32 -0.81 -0.83; Mo -0.14 -1.14 -2.35; C 2.77 1.21 -0.99; Mo -1.27 1.83 2.37; C 2.41 1.39 1.87; Mo 1.50 1.39 -2.66; C -0.58 0.73 -3.32; C -2.94 1.62 0.88"}, "host_atoms_displaced_over_1_Å_at_the_start": {"C": 2}, "rise_in_the_cell's_pressure_on_insertion_GPa": 1.28, "estimated_change_at_a_relaxed_volume_eV": {"solution_energy": -0.02, "barrier": -0.03}, "at_the_top": {"neighbours": {"Mo": {"count": 7, "shortest_Å": 2.25, "mean_Å": 2.51}}, "charge_e": -0.95, "volume_Å³": 15.4, "moment_μB": 0.0, "atoms_near": "Mo -0.46 -1.53 -1.58; Mo 2.16 0.05 0.76; Mo 0.13 1.85 1.36; Mo -2.14 1.02 -0.44; Mo 0.69 -2.48 0.78; Mo 1.43 0.77 -2.29; Mo -1.93 -1.30 1.64; C -1.45 -2.60 0.05; C -2.05 -0.40 -2.30; Mo 0.31 -0.49 3.08; C 1.87 -1.45 2.24; C 3.10 0.27 -0.98; Mo 2.33 -1.78 -1.58; C 1.58 1.21 2.73; C 1.62 3.14 0.44; Mo -2.20 1.33 2.47"}, "moving_most_across_the_top": "the guest", "at_the_end": {"neighbours": {"Mo": {"count": 7, "shortest_Å": 2.3, "mean_Å": 2.43}}, "charge_e": -0.98, "volume_Å³": 14.4, "moment_μB": 0.0}, "jump_Å": 2.8, "neighbours_left_behind": 4, "other_atoms_that_moved_over_1_Å": [], "band": [[0.0, 0.0], [0.1, 0.18], [0.5, 0.74], [1.2, 1.25], [1.8, 1.97], [2.4, 2.41], [2.8, 2.24]], "other_bands'_tops_eV": ["2.41", "2.53", "4.02 (unfinished)", "4.04 (unfinished)"], "moved_with_spin": false, "rise_in_the_cell's_pressure_from_start_to_top_GPa": 0.59}}, {"cell": 1, "solution_energy_eV": {"PBEsol": -0.43, "RPBE": -0.08}, "barrier_eV": {"PBEsol": 1.09, "RPBE": 0.94}, "top_over_the_element_eV": {"PBEsol": 0.66}, "end_over_start_eV": {"PBEsol": 1.07}, "log10_of_the_hop's_rate_per_s": {"100 °C": {"r²SCAN": -0.2, "PBEsol": -1.8, "RPBE": 0.2, "spread": 2.0}, "400 °C": {"r²SCAN": 5.9, "PBEsol": 5.0, "RPBE": 6.1, "spread": 1.1}}, "in_r²SCAN": {"start's_distance_from_the_void_Å": 0.4, "at_the_start": {"neighbours": {"C": {"count": 1, "shortest_Å": 2.21, "mean_Å": 2.21}, "Mo": {"count": 7, "shortest_Å": 2.45, "mean_Å": 2.53}}, "charge_e": -0.74, "volume_Å³": 14.2, "moment_μB": 0.0, "atoms_near": "C 0.13 2.20 -0.04; Mo -1.93 1.48 -0.30; Mo 0.08 -1.54 -1.93; Mo 1.28 0.00 2.16; Mo -0.86 -2.34 0.38; Mo -1.46 -0.15 2.09; Mo 2.39 -0.28 -0.89; Mo 0.50 1.67 -1.98; C 1.70 -2.28 -0.70; C 0.08 -1.80 2.31; C -2.60 -1.44 0.62; Mo 2.13 2.26 0.54; Mo -0.48 2.59 1.88; Mo -2.86 -0.97 -1.57; Mo 2.10 -2.45 1.43"}, "host_atoms_displaced_over_1_Å_at_the_start": {"C": 1}, "rise_in_the_cell's_pressure_on_insertion_GPa": 2.11, "estimated_change_at_a_relaxed_volume_eV": {"solution_energy": -0.07, "barrier": -0.07}, "at_the_top": {"neighbours": {"Mo": {"count": 6, "shortest_Å": 2.25, "mean_Å": 2.42}}, "charge_e": -0.95, "volume_Å³": 15.2, "moment_μB": 0.0, "atoms_near": "Mo 0.83 -1.98 -0.69; Mo 1.34 1.84 -0.42; Mo -2.16 -0.93 -0.11; Mo -1.23 1.49 1.38; Mo -1.00 0.96 -2.05; Mo 0.07 -2.01 1.83; C 0.92 1.96 1.65; C -1.83 -1.42 2.11; Mo 3.09 -0.33 0.45; Mo 1.70 -0.41 -2.75; C 2.29 -2.23 0.81; C 2.87 0.89 -1.38; C -3.16 0.73 1.01; Mo -1.47 -1.87 -2.52; C -0.34 -0.25 -3.56"}, "moving_most_across_the_top": "the guest", "at_the_end": {"neighbours": {"Mo": {"count": 7, "shortest_Å": 2.27, "mean_Å": 2.5}}, "charge_e": -0.99, "volume_Å³": 15.4, "moment_μB": 0.0}, "jump_Å": 2.17, "neighbours_left_behind": 5, "other_atoms_that_moved_over_1_Å": [], "band": [[0.0, 0.0], [0.2, 0.15], [0.8, 0.47], [1.1, 0.5], [1.4, 0.79], [1.7, 0.91], [1.9, 0.83], [2.2, 0.76]], "other_bands'_tops_eV": ["0.91", "2.79", "2.64 (unfinished)", "2.89 (unfinished)"], "moved_with_spin": false, "rise_in_the_cell's_pressure_from_start_to_top_GPa": 0.91}}, {"cell": 2, "took_the_site_of_a_host_atom": "C", "solution_energy_eV": {"r²SCAN": -0.21, "PBEsol": -0.44, "RPBE": -0.09}, "barrier_eV": {"r²SCAN": 0.99, "PBEsol": 0.87, "RPBE": 0.85}, "top_over_the_element_eV": {"r²SCAN": 0.77, "PBEsol": 0.43, "RPBE": 0.76}, "end_over_start_eV": {"r²SCAN": 0.47, "PBEsol": 0.36, "RPBE": 0.36}, "log10_of_the_hop's_rate_per_s": {"100 °C": {"r²SCAN": -0.4, "PBEsol": 1.1, "RPBE": 1.4, "spread": 1.8}, "400 °C": {"r²SCAN": 5.8, "PBEsol": 6.6, "RPBE": 6.8, "spread": 1.0}}, "in_r²SCAN": {"start's_distance_from_the_void_Å": 1.5, "at_the_start": {"neighbours": {"Mo": {"count": 7, "shortest_Å": 2.27, "mean_Å": 2.47}}, "charge_e": -0.92, "volume_Å³": 14.7, "moment_μB": 0.0, "atoms_near": "Mo -1.55 1.59 -0.46; Mo 1.09 -1.94 -0.65; Mo 1.95 0.65 1.19; Mo -1.37 -0.98 -1.80; Mo -0.91 0.34 2.28; Mo 1.18 1.85 -1.18; Mo 0.36 -2.14 1.87; C -1.64 -1.68 1.91; C 1.05 -0.34 2.84; C 2.78 -1.10 0.63; C -2.52 1.49 1.37; Mo -3.13 -0.71 0.83; Mo -0.21 2.97 1.66; C -0.53 2.81 -1.89; C -2.57 0.80 -2.18; C 0.34 -2.10 -2.78; C 2.76 0.56 -2.08; Mo -1.64 -3.20 0.12"}, "host_atoms_displaced_over_1_Å_at_the_start": {"C": 1}, "rise_in_the_cell's_pressure_on_insertion_GPa": 2.39, "estimated_change_at_a_relaxed_volume_eV": {"solution_energy": -0.08, "barrier": -0.03}, "at_the_top": {"neighbours": {"Mo": {"count": 6, "shortest_Å": 2.31, "mean_Å": 2.52}}, "charge_e": -0.87, "volume_Å³": 15.7, "moment_μB": 0.0, "atoms_near": "Mo 1.64 0.49 -1.56; Mo 0.10 -0.75 2.19; Mo -1.54 0.39 -1.75; Mo -1.80 -1.74 0.21; Mo 1.60 1.74 0.98; C -1.90 -0.28 2.12; C 0.19 -0.65 -2.83; Mo 2.71 -1.14 0.86; Mo -1.36 2.73 -0.41; C 0.80 1.19 2.79; C 3.08 0.77 -0.11; Mo 1.06 -3.10 0.22; Mo -1.21 1.74 2.53; Mo -0.82 -2.39 -2.21; C -3.21 -0.40 -0.88; Mo -3.23 0.78 0.92"}, "moving_most_across_the_top": "the guest", "at_the_end": {"neighbours": {"Mo": {"count": 7, "shortest_Å": 2.35, "mean_Å": 2.46}}, "charge_e": -1.08, "volume_Å³": 15.2, "moment_μB": 0.0}, "jump_Å": 2.48, "neighbours_left_behind": 4, "other_atoms_that_moved_over_1_Å": ["Mo 1.6", "C 1.2", "Mo 1.0"], "band": [[0.0, 0.0], [0.1, 0.23], [0.1, 0.53], [0.6, 0.76], [1.4, 0.97], [2.3, 0.5], [2.5, 0.47]], "other_bands'_tops_eV": ["1.15 (unfinished)", "1.35 (unfinished)", "1.83 (unfinished)", "2.54 (unfinished)"], "moved_with_spin": false, "rise_in_the_cell's_pressure_from_start_to_top_GPa": 0.4}}, {"cell": 2, "solution_energy_eV": {"r²SCAN": 0.17, "PBEsol": 0.06, "RPBE": 0.27}, "barrier_eV": {"r²SCAN": 0.9, "PBEsol": 0.92, "RPBE": 0.8}, "top_over_the_element_eV": {"r²SCAN": 1.07, "PBEsol": 0.98, "RPBE": 1.06}, "end_over_start_eV": {"r²SCAN": 0.67, "PBEsol": 0.68, "RPBE": 0.6}, "log10_of_the_hop's_rate_per_s": {"100 °C": {"r²SCAN": 0.8, "PBEsol": 0.4, "RPBE": 2.1, "spread": 1.7}, "400 °C": {"r²SCAN": 6.4, "PBEsol": 6.2, "RPBE": 7.2, "spread": 1.0}}, "in_r²SCAN": {"start's_distance_from_the_void_Å": 1.5, "at_the_start": {"neighbours": {"Mo": {"count": 6, "shortest_Å": 2.27, "mean_Å": 2.37}}, "charge_e": -0.89, "volume_Å³": 14.4, "moment_μB": 0.0, "atoms_near": "Mo -2.25 0.18 0.26; Mo 1.28 1.90 -0.47; Mo 1.83 -0.78 -1.29; Mo 0.53 -2.05 1.06; Mo -0.10 1.01 2.16; Mo -1.00 0.83 -2.11; C 1.33 -0.38 2.51; C -2.40 -1.02 -1.61; C 0.59 -0.43 -3.01; Mo -0.60 -2.07 -2.26; C 3.02 0.75 -0.43; C 2.38 -2.17 0.10; C -2.42 -1.49 1.58; C -0.52 -3.18 -0.47; C 0.85 2.77 1.57; C -2.33 2.24 -0.79; C 0.16 2.50 -2.31; Mo -0.71 3.44 -0.03"}, "host_atoms_displaced_over_1_Å_at_the_start": {}, "rise_in_the_cell's_pressure_on_insertion_GPa": 2.82, "estimated_change_at_a_relaxed_volume_eV": {"solution_energy": -0.11, "barrier": -0.09}, "at_the_top": {"neighbours": {"C": {"count": 1, "shortest_Å": 1.9, "mean_Å": 1.9}, "Mo": {"count": 7, "shortest_Å": 2.27, "mean_Å": 2.51}}, "charge_e": -0.45, "volume_Å³": 13.1, "moment_μB": 0.0, "atoms_near": "C 0.45 -0.08 1.85; Mo -0.24 -2.26 0.09; Mo -1.09 1.35 1.53; Mo 0.25 1.96 -1.21; Mo 0.85 -0.60 -2.13; Mo -2.44 0.34 -0.60; Mo 1.76 1.68 1.13; C 1.57 -2.16 -1.07; Mo 2.05 -1.40 1.79; C 1.86 1.22 -2.21; C -0.11 3.05 0.75; Mo -0.91 -1.46 2.84; Mo 3.26 -0.86 -0.49; C -3.28 -1.24 0.59"}, "moving_most_across_the_top": "the guest", "at_the_end": {"neighbours": {"C": {"count": 1, "shortest_Å": 1.89, "mean_Å": 1.89}, "Mo": {"count": 7, "shortest_Å": 2.31, "mean_Å": 2.44}}, "charge_e": -0.44, "volume_Å³": 12.4, "moment_μB": 0.0}, "jump_Å": 2.14, "neighbours_left_behind": 2, "other_atoms_that_moved_over_1_Å": ["C 1.1"], "band": [[0.0, 0.0], [0.1, 0.28], [0.6, 0.71], [1.3, 0.9], [1.7, 0.78], [2.0, 0.66], [2.1, 0.72]], "band's_warnings": ["neb_end_point"], "other_bands'_tops_eV": ["0.90", "0.90", "0.90", "2.09 (unfinished)", "2.18 (unfinished)"], "moved_with_spin": false, "rise_in_the_cell's_pressure_from_start_to_top_GPa": 0.92}}, {"cell": 3, "solution_energy_eV": {"r²SCAN": -0.41, "PBEsol": -0.85, "RPBE": -0.38}, "barrier_eV": {"r²SCAN": 1.76, "PBEsol": 1.79, "RPBE": 1.67}, "top_over_the_element_eV": {"r²SCAN": 1.35, "PBEsol": 0.94, "RPBE": 1.29}, "end_over_start_eV": {"r²SCAN": 1.41, "PBEsol": 1.69, "RPBE": 1.42}, "log10_of_the_hop's_rate_per_s": {"100 °C": {"r²SCAN": -10.9, "PBEsol": -11.3, "RPBE": -9.6, "spread": 1.7}, "400 °C": {"r²SCAN": 0.0, "PBEsol": -0.3, "RPBE": 0.7, "spread": 1.0}}, "in_r²SCAN": {"start's_distance_from_the_void_Å": 1.1, "at_the_start": {"neighbours": {"Mo": {"count": 8, "shortest_Å": 2.33, "mean_Å": 2.57}}, "charge_e": -0.93, "volume_Å³": 14.8, "moment_μB": 0.0, "atoms_near": "Mo -0.43 2.08 0.95; Mo -2.12 -0.91 -0.68; Mo 1.95 1.13 -0.91; Mo 1.46 0.14 2.08; Mo -0.01 -2.41 0.85; C -0.44 -2.09 -1.41; Mo -1.55 -0.43 2.03; Mo -1.50 1.57 -1.77; Mo 0.30 -0.46 -2.82; C 2.25 -0.91 -1.81; C 1.96 -1.79 1.56; C 0.64 1.54 -2.63; C -1.99 1.58 2.30; Mo 3.23 -1.18 0.06"}, "host_atoms_displaced_over_1_Å_at_the_start": {"C": 3}, "rise_in_the_cell's_pressure_on_insertion_GPa": 1.92, "estimated_change_at_a_relaxed_volume_eV": {"solution_energy": -0.05, "barrier": -0.04}, "at_the_top": {"neighbours": {"Mo": {"count": 7, "shortest_Å": 2.24, "mean_Å": 2.53}}, "charge_e": -0.98, "volume_Å³": 15.7, "moment_μB": 0.0, "atoms_near": "Mo -0.72 -2.02 0.61; Mo 0.24 2.24 -0.42; Mo -2.29 0.16 -0.70; Mo 0.18 -0.43 -2.50; Mo 2.41 -0.84 0.41; C 2.19 1.39 0.24; Mo 1.09 0.99 2.31; Mo -1.41 1.99 1.59; C 2.24 -0.95 -1.92; C -2.05 2.40 -0.48; Mo -2.35 -0.37 2.30; Mo 2.82 0.96 -1.62; Mo 1.41 -2.87 -1.52"}, "moving_most_across_the_top": "the guest", "at_the_end": {"neighbours": {"Mo": {"count": 7, "shortest_Å": 2.3, "mean_Å": 2.47}}, "charge_e": -1.1, "volume_Å³": 15.6, "moment_μB": 0.0}, "jump_Å": 3.23, "neighbours_left_behind": 6, "other_atoms_that_moved_over_1_Å": [], "band": [[0.0, 0.0], [0.3, 0.25], [0.7, 0.51], [1.4, 0.83], [1.8, 0.53], [1.8, 0.52], [2.2, 1.01], [2.6, 1.58], [2.9, 1.69], [3.2, 1.42], [3.2, 1.35]], "other_bands'_tops_eV": ["1.74", "1.76", "1.96", "2.59", "2.06 (unfinished)", "2.06 (unfinished)"], "moved_with_spin": false, "rise_in_the_cell's_pressure_from_start_to_top_GPa": 0.68}}, {"cell": 3, "solution_energy_eV": {"r²SCAN": 0.2, "PBEsol": -0.06, "RPBE": 0.26}, "barrier_eV": {"r²SCAN": 1.21, "PBEsol": 1.48, "RPBE": 1.31}, "top_over_the_element_eV": {"r²SCAN": 1.42, "PBEsol": 1.42, "RPBE": 1.57}, "end_over_start_eV": {"r²SCAN": 0.71, "PBEsol": 0.95, "RPBE": 0.79}, "log10_of_the_hop's_rate_per_s": {"100 °C": {"r²SCAN": -3.5, "PBEsol": -7.1, "RPBE": -4.8, "spread": 3.6}, "400 °C": {"r²SCAN": 4.1, "PBEsol": 2.1, "RPBE": 3.3, "spread": 2.0}}, "in_r²SCAN": {"start's_distance_from_the_void_Å": 0.5, "at_the_start": {"neighbours": {"Mo": {"count": 7, "shortest_Å": 2.24, "mean_Å": 2.46}}, "charge_e": -0.85, "volume_Å³": 14.0, "moment_μB": 0.0, "atoms_near": "Mo -1.27 1.84 0.17; Mo -0.63 -2.17 0.72; Mo 0.26 -0.64 -2.28; Mo 1.50 1.50 -1.14; Mo 1.08 -0.34 2.25; Mo -2.16 -0.45 -1.28; C 2.29 0.85 1.00; Mo 2.57 -0.83 -0.29; C 1.57 -2.13 1.10; C -0.91 -2.41 -1.45; C -0.96 -1.22 2.78; Mo -2.86 -0.81 1.69; Mo 1.43 2.76 1.45; C -2.66 1.25 1.86; C 2.00 -1.93 -2.12; Mo -1.09 0.90 3.24; C -2.58 1.85 -1.59; Mo 1.23 -3.25 -0.73"}, "host_atoms_displaced_over_1_Å_at_the_start": {}, "rise_in_the_cell's_pressure_on_insertion_GPa": 2.39, "estimated_change_at_a_relaxed_volume_eV": {"solution_energy": -0.08, "barrier": -0.08}, "at_the_top": {"neighbours": {"C": {"count": 1, "shortest_Å": 1.8, "mean_Å": 1.8}, "Mo": {"count": 7, "shortest_Å": 2.22, "mean_Å": 2.59}}, "charge_e": -0.14, "volume_Å³": 13.0, "moment_μB": 0.0, "atoms_near": "C 1.80 0.03 -0.08; Mo 0.77 -1.50 1.45; Mo -1.77 0.81 -1.09; Mo 0.97 2.22 0.21; Mo 1.00 0.74 -2.20; Mo -1.61 0.10 2.09; C -1.44 -2.02 1.70; Mo -1.19 -2.76 -0.38; C 0.97 -2.88 -0.09; Mo 2.13 -1.58 -1.50; C -1.28 2.79 -0.19; C -3.17 0.45 0.69; Mo 0.78 1.23 3.04; C 2.33 -0.12 2.56; Mo -0.29 -1.21 -3.26"}, "moving_most_across_the_top": "the guest", "at_the_end": {"neighbours": {"C": {"count": 1, "shortest_Å": 2.0, "mean_Å": 2.0}, "Mo": {"count": 6, "shortest_Å": 2.24, "mean_Å": 2.41}}, "charge_e": -0.61, "volume_Å³": 13.2, "moment_μB": 0.0}, "jump_Å": 2.44, "neighbours_left_behind": 5, "other_atoms_that_moved_over_1_Å": [], "band": [[0.0, 0.0], [0.2, 0.22], [0.5, 0.54], [1.0, 0.89], [1.5, 1.15], [1.8, 1.0], [2.2, 0.73], [2.4, 0.64]], "other_bands'_tops_eV": ["1.19", "1.43", "1.52", "1.33 (unfinished)", "1.39 (unfinished)"], "moved_with_spin": false, "rise_in_the_cell's_pressure_from_start_to_top_GPa": 0.91}}], "run_times": ["a search for paths on the learned potential PET-MAD-S 1.6 (109 atoms): 5,217 s on 16 vCPUs (Intel Xeon).", "r²SCAN relaxations and elastic bands in our DFT code, for a guest in a void, 15 runs (109 atoms): 18 to 199 s each on one H100.", "searches for saddles and their ends with a learned potential, and not DFT, 6 runs (109 atoms): 93 to 236 s each on one shared H100.", "searches for lower electronic states, and single points in r²SCAN, PBEsol and RPBE, in our DFT code, 8 runs (108 to 109 atoms): 29 to 93 s each on one H100.", "a search for paths on the learned potential PET-MAD-S 1.6, 3 runs (109 atoms): 2,057 to 3,556 s each on 4 vCPUs (AMD EPYC).", "r²SCAN relaxation of an element's crystal in our DFT code (4 atoms): 27 s on 8 vCPUs (AMD EPYC).", "PBEsol relaxation of an element's crystal in our DFT code (4 atoms): 21 s on 8 vCPUs (AMD EPYC).", "RPBE relaxation of an element's crystal in our DFT code (4 atoms): 36 s on 8 vCPUs (AMD EPYC).", "searches for lower electronic states, and single points in r²SCAN, PBEsol and RPBE, in our DFT code (108 atoms): 27 s on one H200."]}